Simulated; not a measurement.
{"formula": "Na3Rh(NO2)6", "space_group": "R-3m", "property": "large polarons", "method": {"name": "r²SCAN, by Fröhlich's model and Feynman's solution of it, from the band masses, the Born charges and the vibrations at Γ", "program": "dft", "known_error": "In our tests on six simple semiconductors and halides, the electrons' coupling lay within 20% of the value that follows from measurements in five (listed by Devreese, arXiv:cond-mat/0004497) and was half of it in CuCl (whose measured phonon we took from memory), and holes, edges of d or f bands and compounds of Pb, Bi or Po weren't tested."}, "notes": ["Masses are in electron masses, at the polar phonons' energy from each band edge, and α is the Fröhlich coupling. The model leaves out short-range forces, which can trap a carrier whatever its α.", "Here k is in the reciprocal vectors of the cell that is given.", "The remaining notes are on the crystal's structure and ground state.", "In our tests on compounds of Rh, Ir, Pd, Pt or Au with oxygen or a halogen, the gap in r²SCAN was typically 30 to 50% narrower than HSE06's, which may itself be too wide."], "caution": "Some of these results are doubtful; see the notes after them.", "structure": {"cell": {"a": 7.945, "c": 14.718}, "sites": [["Na", "3a", 0, 0, 0], ["Na", "6c", 0, 0, 0.2328], ["Rh", "3b", 0, 0, 0.5], ["N", "18h", 0.1259, 0.8741, 0.5773], ["O", "18h", 0.1244, 0.8756, 0.6607], ["O", "18h", 0.1283, 0.8717, 0.1291]], "relaxed_in": "r²SCAN", "starting_structure": "a measured one from the Crystallography Open Database"}, "values": {"electron_frohlich_coupling": 9.96, "electron_polaron_binding_meV": null, "electron_polaron_mass_m_e": null, "hole_frohlich_coupling": 5.91, "hole_polaron_binding_meV": null, "hole_polaron_mass_m_e": null, "mean_longitudinal_polar_phonon_meV": 39}, "ground_state": {"method": "r²SCAN", "program": "dft", "energy_above_hull_meV_per_atom": 65, "magnetic_order": "none"}, "notes_on_the_results": {"notes": ["ε∞ is 2.93 and ε₀ is 5.47, and 1/ε∞ − 1/ε₀, as a mean over directions, is 0.159. The longitudinal polar modes that screen most lie between 20 and 182 meV. One mean stands for them only roughly.", "Electrons, at a point near k = (0.23, 0.04, 1.27): the conductivity mass is 7.4, and α uses ⟨√m⟩² = 9.7. Summed over the polar modes, α is 9.96, and with a mean phonon of 39 meV the length √(ħ/2mω) is 3.2 Å. The polaron is bound by 523 meV, and its mass is 1000. With the band's anisotropy, the coupling adds to the polaron's mass, to first order, as α = 11.55 would in a round band. By direction and band, the masses run from about 4.5 to 30 or more, so one mass stands for them only roughly. The polaron's binding and mass count as no value, since so strongly coupled a carrier may well trap itself and hop, which a large polaron's model doesn't describe.", "Holes, at the zone-boundary point k = (0, 0, 1.5): the conductivity mass is 2.5, and α uses ⟨√m⟩² = 3.5, over 2 bands. Summed over the polar modes, α is 5.91, and with a mean phonon of 39 meV the length √(ħ/2mω) is 5.3 Å. The polaron is bound by 258 meV, and its mass is 30. With the band's anisotropy, the coupling adds to the polaron's mass, to first order, as α = 7.66 would in a round band. The bands' mixing, which is left out, would make the polaron heavier. By direction and band, the masses run from about 0.93 to 55 or more, so one mass stands for them only roughly. The polaron's binding and mass count as no value, since so strongly coupled a carrier may well trap itself and hop, which a large polaron's model doesn't describe. Many carriers would lie further from the edge than the band was followed, so the conductivity mass and the polaron's mass are rough. At 0.63 Å⁻¹ from this edge the band is still within 0.02 eV of it, so these carriers' values are rough.", "Each band within 0.12 eV of an edge is calculated out to 0.4 Å⁻¹ from it, and interpolated smoothly between the calculated directions. The conductivity mass is from the carriers' mean squared speed in those bands, by Boltzmann's weights. Their kT is set to two fifths of the phonons' energy, so that a parabolic band's current would be carried at that energy.", "For the coupling and the range of masses, a band is taken as a parabola in each direction, which understates α and the polaron's mass where it flattens further out. Where it doesn't reach the phonons' energy, the parabola is fitted where it comes nearest to that, and is rough. In the coupling, a split-off band counts by its Boltzmann factor at 300 K, or is left out if it's over 0.04 eV away and flat in some direction. A polaron's mass is the conductivity mass times the factor that Feynman's whole solution gives for the ellipsoid that best fits its band.", "The lowest vibration at Γ, at 26 cm⁻¹, is too near zero to tell whether the crystal would distort."]}, "run_times": {"this_property": ["r²SCAN DFPT Γ-point phonons, permittivity and Born charges with their ground state (22 atoms, 50 k-points, further k-points of its own for the field's response): 32 s on 16 vCPUs (AMD EPYC).", "r²SCAN single point with band energies, 2 runs (22 atoms, 50 k-points): 8 s (bands at 56 k-points) and 23 s (bands at 393 k-points) on 16 vCPUs (AMD EPYC).", "r²SCAN single point with band energies, 3 runs (22 atoms, 50 k-points): from 9 s (bands at 1 k-point) to 16 s (bands at 21 k-points) on 4 vCPUs (AMD EPYC), summing to 41 s.", "r²SCAN single point with band energies (22 atoms, 50 k-points, bands at 169 k-points): 38 s on 4 vCPUs (Intel Xeon).", "Together these used 22 vCPU-minutes."]}}